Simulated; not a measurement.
{"property": "core-level binding energies and their shifts (XPS)", "surface": "α-cristobalite SiO₂(101) with 4.9 single silanols per nm²", "species": "Ta(NMe2)5 (pentakis(dimethylamido)tantalum), after a reaction on the surface. It has become C10H31N5Ta (with H from the slab, bonded to the surface's O). Within the slab 1 O–H bond opened.", "structure_from": "r²SCAN+rVV10 in our DFT code relaxed it, after a search with a learned potential. That search was for the whole adsorbate and met this product on the way, so other products may lie lower, and the barrier to it wasn't calculated. In that functional it lies at -1.98 eV from the clean slab and the free adsorbate.", "series": ["Core levels of the products of the adsorption of compounds of Ta on α-cristobalite SiO₂(101) with 4.9 single silanols per nm², changing the ligands", "Core levels of the products of the adsorption of Ta(NMe2)5 on hydroxylated crystalline oxides, changing the oxide", "Core levels of the products of the adsorption of Ta(NMe2)5 on hydroxylated SiO₂, changing its form and face", "Core levels of the products of the adsorption of Ta(NMe2)5 on the metals, nitrides and oxides that meet in selective deposition, changing the surface", "Core levels of the products of the adsorption of Ta(NMe2)5 on α-cristobalite SiO₂(101), changing how the surface is ended"], "slab": "The slab was cut from the bulk crystal, with two sheets of tetrahedra. Its lowest layers are held at the bulk's places, and their cut bonds are capped with H. Its top was annealed with the learned potential PET-MAD-S 1.6, and r²SCAN+rVV10 then chose among several forms. Here its cell has 64 O, 32 Si, 46 H, Ta, 10 C and 5 N in all, on 1.63 nm², which makes 0.61 of the added species per nm².", "definition": "A binding energy is the energy that takes one electron out of that atom's core shell, with the other electrons relaxed and the nuclei held, as in the main line of an X-ray photoelectron spectrum (XPS). It counts from the clean face's vacuum level, with the substrate's own lines held where they are on the clean face, as spectra are aligned in practice. A measured spectrum counts from the sample's Fermi level, and so lies several eV lower, so it's the distances between the lines here, the substrate's included, that compare with one. A shift is this line less the other, so that a positive one is a higher binding energy. Its initial-state part is the change in the depth of the shell's Kohn–Sham level without a hole, and its final-state part is the rest, which is negative where the hole is better screened. Satellites, multiplets and vibrations are left out.", "method": "Plane-wave PAW DFT in VASP 6.6.1, in r²SCAN, HSE06 and PBEsol, all on that one structure, with a cutoff of 450 eV, real-space projectors, Gaussian smearing of 0.05 eV, the Γ point, and the Coulomb kernel cut off across the vacuum. The PAW files are O, Si_GW, H, Ta_pv, C and N_GW. Each energy is the difference of two self-consistent total energies, with and without the hole (ΔSCF). The hole is spherical and has no spin, and the rest of the core is frozen. The runs have no spin. The electron leaves the slab. Our own classical correction turns the thin slab, with a hole in every cell, into a thick solid with one hole. It treats the hole as a charge in a layered dielectric (after Komsa and Pasquarello, Phys. Rev. Lett. 110, 095505, 2013), whose permittivity is the slab's own answer to a field in r²SCAN. With a hole the bands' fillings are held, with few or no empty bands, so VASP's warnings of too few bands and of their order are expected. The energy is minimised until a step gains under 3 meV, or for at most 16 steps (twice, if those still gain over 30), in PBEsol from the ground state's orbitals, and then in each other functional from the last one's. That aims at the state which grows out of the ground state, though where the hole pulls an empty level down, electrons can drift into it. Charges are Bader's, from critic2, and count the hole's own. They're only a rough guide to a shift, since a hole makes its atom's basin swell, and the border between two atoms of one element moves easily. So a species' gain of Bader electrons overstates what the hole draws from the slab, most of all where its atom is bonded to the surface. A bond here is a distance within about 0.4 Å of the sum of two covalent radii.", "scale": "The calculation gives only differences, so each functional is made to match one measured line of each element, which no shift depends on: Ta 4f7/2 at 21.6 eV from the Fermi level in tantalum (as given by the X-Ray Data Booklet), with HSE06 made to match r²SCAN on TaCl5 gas instead; N 1s at 405.52 eV in NH3 gas (as given by Jana and Herbert, 2023); C 1s at 290.84 eV in CH4 gas (as given by Wang and Chong, 2025); O 1s at 539.9 eV in H2O gas (as given by Ozaki et al., 2016); Si 2p3/2 at 107.1 eV in SiH4 gas (our estimate from the 107.3 eV that Ozaki et al., 2016 give for Si 2p, which we take for the doublet's centre). ", "known_errors": "Our lab check was on OH, water and small molecules on oxides, half of them on TiO₂. r²SCAN missed 14 measured shifts between two lines of one element in one sample by 0.30 eV on average, or 11% of their mean size (HSE06 by 0.31 eV and PBEsol by 0.29 eV), and by 1.1 at most, and had the right sign in 14 of the 14 of 0.2 eV or more. It missed 4 distances between lines of unlike elements by 0.34 eV on average, or 0.16% (HSE06 by 0.26 eV and PBEsol by 0.53 eV), and by 0.5 at most. That met our own marks. It had no case like this one, with such a species on this sort of substrate, so these values' errors may be larger. A transition metal's own line in a compound is less sure: r²SCAN missed 6 measured shifts of Ti, Cr, Fe and Co between gases by 0.45 eV on average, or 18% (HSE06 by 0.30 eV). The scale of Ta is set in a metallic crystal, and carries over to other materials less well. On such scales r²SCAN's binding energies of gases were off from measurements by -0.1 to +0.1 eV for Sn, -1.2 to -0.3 eV for Ti, -1.1 to -0.3 eV for Cr, +0.3 to +0.4 eV for Fe and +0.2 to +0.9 eV for Co (at most 0.3%), and no other element was tested. A distance between such a line and another element's has that error too, and shifts between like compounds should be surer. On the molecules by which we chose the PAW files, r²SCAN's shifts differed on average from those of all-electron PySCF, whose whole core relaxes, by 0.19 eV for Ta (6%; 3 molecules; 0.07 eV in the final-state part alone), 0.04 eV for N (1%; 8 molecules; 0.02 eV in the final-state part alone), 0.05 eV for C (1%; 10 molecules; 0.03 eV in the final-state part alone), 0.03 eV for O (2%; 8 molecules; 0.05 eV in the final-state part alone) and 0.18 eV for Si (7%; 6 molecules; 0.11 eV in the final-state part alone). In tests on a few insulators and semiconductors, a line moved by 0.03 eV on average and 0.16 at most with the holes twice as far apart, at the same coverage (21 holes, in PBEsol); by 0.03 eV on average and 0.10 at most with a thicker slab (9 holes, in PBEsol); by 0.01 eV on average and 0.08 at most with a finer k-mesh (15 holes, in PBEsol); by 0.03 eV on average and 0.13 at most with a cutoff of 600 eV and exact projectors (9 holes, in r²SCAN). Between our thin slabs of one compound, the distance of the substrate's own lines from each other varies by up to about 0.4 eV (0.7 in SrTiO₃). No shift of a surface species from a free molecule was checked against measurements, and such a one also has the error of the face's vacuum level. The lines are for this coverage, and include the field of the species in the other cells. In three PBEsol tests outside metals, a quarter of the coverage moved a line by 0.14 to 0.37 eV, or 14 to 27% of the species' change to the vacuum level. A line also depends on its structure: bonds 0.02 Å shorter moved one molecule's Hf 4f by 0.22 eV.", "substrate": {"about": "Its own lines are of a hole on one atom near the clean slab's middle, which is only 4 Å under its outermost atoms, moved by their initial-state shifts to the mean of that element's atoms there.", "binding_energy_eV": {"Si 2p3/2": {"r²SCAN": 108.64, "HSE06": 108.69, "PBEsol": 108.4}, "O 1s": {"r²SCAN": 537.97, "HSE06": 537.95, "PBEsol": 537.94}}, "electronic_permittivity_in_the_slab's_middle_in_r²SCAN": 2.2, "change_of_the_vacuum_level_from_the_clean_face's_in_r²SCAN_eV": -0.81}, "lines": [{"line": "Ta 4f7/2", "atom": "Ta1", "which_is": "Ta in C10H31N5Ta, bonded to 5 N, and to O of the surface", "atoms_like_it_with_itself": 1, "bond_lengths_ang": {"N": [2.04, 2.04, 2.05, 2.12, 2.44], "surface O": [2.01]}, "height_over_the_clean_face's_outermost_heavy_atom_ang": 2.0, "binding_energy_eV": {"r²SCAN": 30.41, "HSE06": 30.43, "PBEsol": 29.84}, "shifts": [{"from": "free Ta(NMe2)5's Ta bonded to 5 N", "eV": {"r²SCAN": 1.03, "HSE06": 1.09, "PBEsol": 0.95}, "initial-state_part_in_r²SCAN_eV": 1.65, "final-state_part_in_r²SCAN_eV": -0.62}], "in_r²SCAN": {"bader_charge_without_and_with_the_hole_e": [2.69, 2.4], "species'_gain_of_bader_electrons_with_the_hole": 0.2, "correction_for_the_hole's_images_already_included_eV": 2.28}}, {"line": "N 1s", "atom": "N2", "which_is": "N in C10H31N5Ta, bonded to H, 2 C and Ta", "atoms_like_it_with_itself": 1, "bond_lengths_ang": {"H": [1.02], "C": [1.48, 1.48], "Ta": [2.44]}, "height_over_the_clean_face's_outermost_heavy_atom_ang": 1.5, "binding_energy_eV": {"r²SCAN": 405.12, "HSE06": 405.21, "PBEsol": 405.14}, "shifts": [{"from": "free Ta(NMe2)5's N bonded to 2 C and Ta (the mean of 5 such atoms, at 402.88 eV in r²SCAN, which lie from 402.74 to 403.32)", "eV": {"r²SCAN": 2.24, "HSE06": 2.27, "PBEsol": 2.08}, "initial-state_part_in_r²SCAN_eV": 2.17, "final-state_part_in_r²SCAN_eV": 0.07}], "in_r²SCAN": {"bader_charge_without_and_with_the_hole_e": [-1.2, -1.21], "species'_gain_of_bader_electrons_with_the_hole": 0.06, "correction_for_the_hole's_images_already_included_eV": 2.24}}, {"line": "C 1s", "atom": "C3", "which_is": "C in C10H31N5Ta, bonded to 3 H and N", "atoms_like_it_with_itself": 10, "bond_lengths_ang": {"H": [1.09, 1.1, 1.1], "N": [1.46]}, "height_over_the_clean_face's_outermost_heavy_atom_ang": 3.1, "binding_energy_eV": {"r²SCAN": 290.88, "HSE06": 290.91, "PBEsol": 290.83}, "shifts": [{"from": "free Ta(NMe2)5's C bonded to 3 H and N", "eV": {"r²SCAN": 0.21, "HSE06": 0.22, "PBEsol": 0.18}, "initial-state_part_in_r²SCAN_eV": 0.79, "final-state_part_in_r²SCAN_eV": -0.58}], "in_r²SCAN": {"bader_charge_without_and_with_the_hole_e": [0.35, -0.75], "species'_gain_of_bader_electrons_with_the_hole": 0.1, "range_of_the_like_atoms'_initial-state_shifts_from_this_one_eV": [-0.28, 0.09], "correction_for_the_hole's_images_already_included_eV": 2.32}}, {"line": "N 1s", "atom": "N4", "which_is": "N in C10H31N5Ta, bonded to 2 C and Ta", "atoms_like_it_with_itself": 4, "bond_lengths_ang": {"C": [1.45, 1.45], "Ta": [2.04]}, "height_over_the_clean_face's_outermost_heavy_atom_ang": 3.9, "binding_energy_eV": {"r²SCAN": 403.2, "HSE06": 403.27, "PBEsol": 403.36}, "shifts": [{"from": "free Ta(NMe2)5's N bonded to 2 C and Ta (the mean of 5 such atoms, at 402.88 eV in r²SCAN, which lie from 402.74 to 403.32)", "eV": {"r²SCAN": 0.32, "HSE06": 0.33, "PBEsol": 0.3}, "initial-state_part_in_r²SCAN_eV": 0.94, "final-state_part_in_r²SCAN_eV": -0.62}], "in_r²SCAN": {"bader_charge_without_and_with_the_hole_e": [-1.26, -1.19], "species'_gain_of_bader_electrons_with_the_hole": 0.13, "range_of_the_like_atoms'_initial-state_shifts_from_this_one_eV": [-0.18, 0.1], "correction_for_the_hole's_images_already_included_eV": 2.36}}, {"line": "O 1s", "atom": "O5", "which_is": "surface O bonded to Si, and to Ta of the species", "atoms_like_it_with_itself": 1, "bond_lengths_ang": {"Si": [1.61], "species Ta": [2.01]}, "height_over_the_clean_face's_outermost_heavy_atom_ang": 0.0, "binding_energy_eV": {"r²SCAN": 536.33, "HSE06": 536.31, "PBEsol": 536.34}, "shifts": [{"from": "the substrate's own line", "eV": {"r²SCAN": -1.65, "HSE06": -1.64, "PBEsol": -1.6}, "initial-state_part_in_r²SCAN_eV": -0.67, "final-state_part_in_r²SCAN_eV": -0.98}], "in_r²SCAN": {"bader_charge_without_and_with_the_hole_e": [-1.47, -0.85], "correction_for_the_hole's_images_already_included_eV": 2.17}}], "agreement_of_the_functionals": {"shifts_whose_sign_they_agree_on": 5, "shifts_whose_sign_they_disagree_on": 0, "their_mean_span": "0.09 eV, or 8% of the shifts' mean size"}, "clean_face's_top_atoms'_binding_energies_in_r²SCAN_eV": ["O bonded to H and Si, 0.3 Å deep: 538.52", "O bonded to 2 Si, 1.3 Å deep: 538.13", "O bonded to 2 Si, 1.9 Å deep: 538.04", "O bonded to 2 Si, 2.9 Å deep: 537.98"], "structure": {"about": "In Å, with z along the outward normal. The atoms with lines are numbered, and the rest of the species and the slab's nearest atoms follow.", "cell_ang": [[12.857, 0.0, 0.0], [-2.052, 12.692, 0.0], [0.0, 0.0, 24.0]], "atoms": ["Ta1 0.00 0.00 0.00", "N2 1.48 -1.88 -0.48", "C3 -0.86 2.79 1.14", "N4 0.27 -0.48 1.96", "O5 -0.18 -0.11 -2.00", "H 1.81 -1.66 -1.41", "C 0.57 0.44 3.04", "C 0.05 -1.79 2.55", "H 1.42 0.09 3.65", "H 0.81 1.43 2.67", "H -0.29 0.52 3.72", "H -0.33 -2.49 1.82", "H -0.67 -1.73 3.38", "H 0.98 -2.20 2.98", "C 1.85 2.47 -0.62", "N 1.74 1.20 0.10", "C 2.82 1.17 1.08", "H 1.52 3.33 -0.02", "H 1.28 2.45 -1.54", "H 2.90 2.68 -0.89", "H 2.75 0.29 1.72", "H 2.80 2.06 1.72", "H 3.80 1.15 0.59", "C -2.31 -2.01 -0.86", "N -1.69 -1.15 0.13", "C -2.58 -1.12 1.28", "H -1.71 -2.09 -1.77", "H -3.30 -1.64 -1.14", "H -2.45 -3.03 -0.47", "H -3.59 -0.80 0.97", "H -2.22 -0.43 2.04", "H -2.70 -2.12 1.73", "N -1.07 1.73 0.16", "C -2.46 1.76 -0.27", "H 0.19 2.84 1.44", "H -1.46 2.61 2.04", "H -1.14 3.76 0.73", "H -2.70 2.78 -0.61", "H -2.63 1.07 -1.09", "H -3.14 1.51 0.56", "C 0.82 -3.20 -0.60", "C 2.69 -2.02 0.36", "H -0.06 -3.13 -1.22", "H 1.51 -3.93 -1.03", "H 0.52 -3.55 0.39", "H 2.41 -1.99 1.41", "H 3.19 -2.97 0.14", "H 3.37 -1.21 0.14", "Si -0.40 -0.58 -3.52", "H 2.63 0.52 -1.27", "H -0.59 2.98 -1.39", "H -4.50 2.95 -1.63", "O 3.48 -3.12 -2.33", "O 2.20 2.00 -3.74", "O 3.25 0.23 -1.99", "O -4.22 3.44 -2.41", "O -0.71 3.85 -1.80", "O -1.94 -0.89 -3.93", "O -0.74 -4.35 -3.29", "O -4.49 -1.11 -3.29", "H 4.36 -2.80 -2.08", "O 0.39 -1.98 -3.76", "O 0.17 0.51 -4.59", "O -3.35 1.25 -3.74", "Si 3.46 1.06 -3.35", "Si -0.33 4.33 -3.28", "O 1.77 -4.14 -4.05", "Si 0.29 -3.52 -4.23", "O -6.03 -2.82 -1.92", "O 4.76 2.02 -3.26", "O -0.08 3.12 -4.34", "Si 0.93 1.92 -4.75"]}, "run_times": ["the ground state of a slab in VASP, in PBEsol and then r²SCAN and then HSE06, with its answer to a field (158 atoms): 2,307 s on 16 vCPUs (AMD EPYC).", "a core hole of a slab in VASP, in PBEsol and then r²SCAN and then HSE06, 5 runs (158 atoms): 914 to 1,237 s each on 16 vCPUs (AMD EPYC)."]}